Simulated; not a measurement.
{"material": "amorphous SiO₂/largely crystalline HfO₂ with an oxide layer of 50% Al and 50% La", "family": "dipole layers between amorphous silica and largely crystalline hafnia", "design": {"dopant": "Al", "codopant": "La", "share": 50}, "added_cations_1e14_per_cm2": {"Al": 3.63, "La": 3.63}, "method": "Learned potentials made this structure. NEP89 quenched the two films, and PET-MAD relaxed them, and then, with every mass set to 25 u, melted the middle of the stack at 5000 K, held it at 3200 K for 4.5 ps, cooled it to 1400 K in 9 ps and then to 100 K, and relaxed it. r²SCAN in our DFT code at 500 eV (PAW, Γ point, dipole correction) then relaxed it for up to 12 steps, towards 0.12 eV/Å. Atoms tagged 0 stayed where the potentials put them, and those tagged 2 moved as one body. The undoped stacks' and crystalline oxides' values were calculated beforehand in our DFT code, with the same PAW files. A threshold shift is the vacuum step of a blank, which is the same stack with a layer of HfO₂, less this stack's.", "check_against_measurements": {"summary": "This method missed its check against measured shifts twice. At first, against the stack with no layer, only three of La, Al, Y, Mg and Sc had the right sign, where four were asked. The blank was brought in after that, and Ti, Ta, Sr and three lanthanides were tried, the last with Y standing in for them in the melt. Differences between layers were then 0.32 V off (root mean square), where 0.25 was allowed and predicting no change gives 0.44. Against the blank, ten of the 11 shifts were too negative, and two of the three measured as positive weren't reproduced. The most negative shift was about twice the largest reported for it, and for the four new elements with negative measured shifts, differences were no better than predicting none. So the check supports a large change's direction, and not its size. Most measured doses are unknown, and two values are inferred from abstracts. The other elements, and the gap, thickness and energy, are unchecked.", "properties": {"threshold shift": {"bar": "missed, with differences between layers 0.32 V off, where 0.25 was allowed and predicting no change gives 0.44, and two of three measured positive shifts not reproduced", "least_change_taken_as_resolved": "0.75 V"}}}, "limits": "There is no silicon channel, gate metal or fixed charge, and the layer was put at the interface by hand. The potentials have no explicit long-range electrostatics. PET-MAD's energies favour large dipoles more than r²SCAN's do, so it probably exaggerates differences between layers. The slab's free faces can set its gap. The melt's height is fixed by an assumed volume for each oxide, which the added thickness mostly repeats.", "zero_of_the_shifts": "The blank only adds HfO₂ to HfO₂, which should shift nothing, yet its vacuum step lies 0.26 ± 0.05 V from that of the stack with no layer, for an unknown cause. So the zero of these shifts is unsure by about that much, and those from the blank were mostly more negative than the measured ones.", "cells": 128, "threshold_shift_V": {"mean": -0.405, "standard_error": 0.08}, "added_thickness_angstrom": {"mean": 2.475, "standard_error": 0.021}, "slab_gap_r2SCAN_plus_HSE06_opening_eV": {"mean": 4.985, "standard_error": 0.069}, "energy_per_cation_from_crystalline_oxide_eV": {"mean": -0.115, "standard_error": 0.03}, "single_cells_shifts_V": [0.14, -0.94, 0.18, -3.07, 0.35, 0.07, 1.72, -0.36, 0.55, 0.11, -1.98, 0.63, -0.85, -1.67, 0.15, -0.19, -1.08, -2.59, 0.85, 1.32, -0.64, -0.08, 0.43, -0.4, 0.01, 1.47, -0.56, -2.27, -1.1, -1.6, 0.51, -0.6, -1.75, -0.5, -0.15, -0.76, -1.05, -0.92, -0.41, -0.66, 0.44, 1.03, -0.04, -1.33, -1.16, 1.08, 0.71, 0.23, -0.4, -0.15, -1.04, -0.36, -1.7, -0.58, -0.21, -1.07, -0.36, -1.19, 0.08, -1.58, 0.12, 1.45, -0.31, -0.53, -1.34, -0.25, 0.39, 0.26, -1.89, 0.26, -0.17, -0.17, 0.69, -0.07, -1.44, -1.22, 1.07, -1.67, 0.12, -1.25, -0.61, -1.01, -0.55, -1.87, 0.9, 0.14, -1.17, -0.32, -0.14, -0.15, 0.71, -0.41, 0.8, 1.06, -0.5, 0.81, -0.87, 0.32, -1.27, -1.02, -0.56, -0.47, -0.4, 0.34, 0.01, -1.08, -1.15, -0.54, -0.68, -1.02, -0.63, -1.59, -1.31, 0.07, 1.4, -0.24, -0.52, -1.06, 0.25, -1.87, -2.06, 0.0, 0.79, 0.66, -1.01, -0.92, -0.27, -1.66], "report": "Means over 128 cells, each ± its standard error. Of its oxygens, 37% also bind Si and 56% Hf. Its depths have a standard deviation of 1.9 Å.\nLa: effective coordination number 5.2, with La–O bonds of 2.42 Å. Of its oxygens, 43% also bind Si and 57% Hf. Its depths have a standard deviation of 1.8 Å.\nAgainst the stack with no layer, Si–O–Si bridges change by −1.9 ± 0.2 a cell, and oxygens on just one Si by +3.9 ± 0.4. Against the blank, whose HfO₂ itself opens about two bridges, they change by +0.1 ± 0.2 and −0.1 ± 0.4.\nThickness added to the stack with no layer: +2.48 ± 0.02 Å. The melt was held 2.47 Å taller, by an assumed 34.0 Å³ for each added cation with its oxygen, so this thickness mostly repeats an input.\nGap of the whole slab: 4.99 ± 0.07 eV, against 5.09 in the blank. It is r²SCAN's mean of 3.95 eV, plus the 1.04 eV that HSE06 adds in 4 of the cells.\nIn r²SCAN the highest filled state lies 94% on O, with 26% in the two unmelted outer layers. In r²SCAN the lowest empty state lies 40% on O, 38% on Hf, 16% on La, with 59% in the two unmelted outer layers. A state's shares are as our DFT code divides it among the atoms, and another division would give other shares.\nEnergy to take in a cation from Al₂O₃ (space group 167, relaxed in r²SCAN in VASP) and La₂O₃ (space group 164, relaxed in r²SCAN in VASP): −0.12 ± 0.03 eV. It includes what the fast quench leaves in the glass.\nr²SCAN's root mean square force on the melted atoms was 0.20 eV/Å before it relaxed them. The largest force left in a cell has a median of 0.10 eV/Å, and is at most 2.92.", "run_times": ["melt and quench of 2 cells with the learned potential PET-MAD, 64 runs (164 atoms): 2,289 to 4,539 s each on 4 vCPUs (AMD EPYC, Intel Xeon).", "r²SCAN relaxation in our DFT code, 128 runs (164 atoms): 127 to 995 s each on 16 vCPUs (AMD EPYC, Intel Xeon).", "HSE06 single point in our DFT code, 4 runs (164 atoms): 463 to 758 s each on 16 vCPUs (AMD EPYC)."]}